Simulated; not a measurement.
{"formula": "BaAg4S3", "space_group": "Cmcm", "property": "band gap under pressure", "method": {"name": "r²SCAN, from cells of slightly less and more volume with the shape and atoms relaxed, at 0 K", "program": "dft", "known_error": "In our tests of r²SCAN on nine mostly stiff crystals without moments, the gap's dE/d ln V was on average 1.0 eV from the measured one and its dE/dP 7 meV per GPa, though a soft crystal's error per GPa can be many times that."}, "notes": ["The remaining notes are on the crystal's structure and ground state.", "r²SCAN puts Cu's and Ag's filled d levels too high, so such a compound's gap is typically 0.6 to 1.1 eV too narrow, and can close."], "caution": "Some of these results are doubtful; see the notes after them.", "structure": {"cell": {"a": 4.302, "b": 14.518, "c": 11.358}, "sites": [["Ag", "8f", 0, 0.0036, 0.128], ["Ag", "8f", 0, 0.3897, 0.5222], ["Ba", "4c", 0, 0.2553, 0.25], ["S", "4c", 0, 0.5825, 0.25], ["S", "8f", 0, 0.1606, 0.5687]], "relaxed_in": "r²SCAN", "starting_structure": "a guess, made by putting other elements into another crystal's structure, and relaxing or resizing it with learned potentials"}, "values": {"gap_slope_with_pressure_meV_per_GPa": 1.4, "gap_slope_with_log_volume_eV": -0.07, "least_direct_gap_slope_with_log_volume_eV": -0.07, "hydrostatic_bulk_modulus_GPa": 49.6}, "ground_state": {"method": "r²SCAN", "program": "dft", "energy_above_hull_meV_per_atom": 33, "band_gap_eV": 0.62, "magnetic_order": "none"}, "notes_on_the_results": {"notes": ["With 2% less and more volume (steps of 0.02 in ln V), and the shape and atoms relaxed, the pressure changes by +1.05 and −0.93 GPa, which is a bulk modulus of 49.6 GPa. Each 1% of volume changes a by 0.11%, b by 0.56% and c by 0.33%.", "The r²SCAN gap changes by +1 meV when squeezed and by −2 meV when stretched, so dE/d ln V is −0.07 eV and dE/dP is 1.4 meV per GPa.", "The gap stays direct, so the least direct gap has nearly the same slope.", "A small strain leads to a lower energy, so the structure may be unstable, and these results are for it with its symmetry kept.", "A slope of under 1 eV in the volume is within the method's error, so even its sign is unsure."]}, "run_times": {"this_property": ["r²SCAN relaxation in a fixed cell, 8 runs (16 atoms, 120 k-points): from 13 s (2 steps) to 23 s (5 steps) on 16 vCPUs (AMD EPYC), summing to 2.4 min.", "r²SCAN single point with band energies, 3 runs (16 atoms, 80 k-points, bands at 54 k-points): 7 to 14 s each on 16 vCPUs (AMD EPYC), summing to 34 s.", "Together these used 48 vCPU-minutes."]}}